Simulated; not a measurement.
{"formula": "La3PtGa5O14", "space_group": "P321", "property": "Seebeck coefficient against doping and temperature", "of": {"carriers": "electrons"}, "method": {"name": "Boltzmann equation at a constant relaxation time, on HSE06's bands with spin–orbit coupling, as our own script fitted them to its levels and r²SCAN's", "program": "The DFT code and BoltzTraP2 26.3.1", "known_error": "In our only tests with gaps over 1 eV in r²SCAN, on three oxides and TiCoSb, whose gaps reach 2.2 eV, it fell short of all 14 measured coefficients, typically by a third."}, "notes": ["BoltzTraP2 interpolated the bands from 116 k-points that symmetry leaves distinct, and misses further points near the edges by about 2 meV.", "Each mass is that of one parabolic band with as many electrons and the same conductivity or Seebeck coefficient.", "While one sign of carrier conducts, the coefficient depends on how the relaxation time changes with energy, and not on its length. The second set of values has scattering in proportion to the density of states, which in doped crystals missed measurements by more, nearly always falling short, and sometimes had the wrong sign.", "Doping only moves the Fermi level in the static crystal's bands, which is crude at 10²¹ per cm³. Phonon drag and polarons are left out, and whether the crystal can be so doped or so heated isn't calculated.", "The remaining notes are on the crystal's structure and ground state.", "In our tests on compounds of Rh, Ir, Pd, Pt or Au with oxygen or a halogen, the gap in r²SCAN was typically 30 to 50% narrower than HSE06's, which may itself be too wide.", "With spin–orbit coupling a gap in r²SCAN is usually too narrow, so it needn't be nearer the real one than the gap without."], "caution": "Some of these results are doubtful; see the notes after them.", "structure": {"cell": {"a": 8.234, "c": 5.187}, "sites": [["La", "3e", 0.422, 0, 0], ["Pt", "1a", 0, 0, 0], ["Ga", "2d", "1/3", "2/3", 0.4696], ["Ga", "3f", 0.7567, 0, 0.5], ["O", "2d", "1/3", "2/3", 0.8179], ["O", "6g", 0.0833, 0.2217, 0.7605], ["O", "6g", 0.1472, 0.6893, 0.3044]], "relaxed_in": "r²SCAN", "starting_structure": "a guess, made by putting other elements into another crystal's structure, and relaxing or resizing it with learned potentials"}, "values": {"net_doping_per_cm3": [1e+18, 1e+19, 1e+20, 1e+21], "seebeck_coefficient_microvolt_per_K": {"300 K": [-710, -512, -313, -117], "600 K": [-772, -574, -376, -181], "900 K": [-800, -601, -403, -203]}, "seebeck_coefficient_with_scattering_by_density_of_states_microvolt_per_K": {"300 K": [-704, -506, -307, -111], "600 K": [-773, -575, -377, -185], "900 K": [-817, -620, -422, -227]}, "seebeck_coefficient_by_axis_microvolt_per_K": {"a": {"300 K": [-691, -493, -295, -112], "600 K": [-758, -560, -362, -167], "900 K": [-790, -592, -394, -196]}, "c": {"300 K": [-712, -514, -315, -118], "600 K": [-774, -575, -377, -182], "900 K": [-800, -602, -404, -204]}}, "conductivity_over_relaxation_time_1e18_per_ohm_m_s": {"300 K": [0.005, 0.05, 0.5, 4.2], "600 K": [0.004, 0.039, 0.39, 3.6], "900 K": [0.0034, 0.034, 0.34, 3.2]}, "conductivity_over_relaxation_time_by_axis_1e18_per_ohm_m_s": {"a": {"300 K": [0.00075, 0.0074, 0.072, 0.54], "600 K": [0.00052, 0.0052, 0.051, 0.45], "900 K": [0.00042, 0.0042, 0.042, 0.38]}, "c": {"300 K": [0.014, 0.14, 1.3, 12], "600 K": [0.011, 0.11, 1.1, 10], "900 K": [0.0094, 0.093, 0.93, 8.8]}}, "fermi_level_above_the_conduction_band_bottom_eV": {"300 K": [-0.17, -0.11, -0.05, 0.03], "600 K": [-0.38, -0.26, -0.13, 0.0], "900 K": [-0.6, -0.42, -0.24, -0.04]}, "conductivity_mass_in_electron_masses": {"300 K": [5.6, 5.6, 5.7, 6.7], "600 K": [7.1, 7.1, 7.2, 7.8], "900 K": [8.3, 8.3, 8.3, 8.8]}, "seebeck_mass_in_electron_masses": {"300 K": [5.3, 5.3, 5.2, 4.4], "600 K": [4.3, 4.3, 4.3, 4.0], "900 K": [3.6, 3.6, 3.5, 3.3]}, "highest_power_factor_over_relaxation_time_1e10_W_per_m_K2_s": {"300 K": 7.0, "600 K": 12, "900 K": 13}, "doping_at_that_power_factor_per_cm3": {"300 K": 4e+20, "600 K": 1e+21, "900 K": 1e+21}, "seebeck_coefficient_at_that_power_factor_microvolt_per_K": {"300 K": -186, "600 K": -181, "900 K": -203}, "gap_of_these_bands_eV": 4.06}, "ground_state": {"method": "r²SCAN", "program": "dft", "energy_above_hull_meV_per_atom": 0, "magnetic_order": "none"}, "notes_on_the_results": {"notes": ["The electrons are so heavy that they may hop rather than move in bands, which the calculation assumes.", "The bands are r²SCAN's, corrected by a fit to HSE06's own levels at 36 k-points. Near the edges the fit misses a point that is left out of it by about 2 meV, on average.", "The bands have a gap of 4.06 eV, against a gap of 2.69 eV in r²SCAN with spin–orbit coupling. HSE06 places f bands only roughly, so these results would be unreliable if the narrow f bands of La lay near a band edge, which this calculation doesn't tell.", "Within 0.3 eV of their bottom, the conduction bands have minima at a point near k = (0.33, 0.33, 0.31) (2 valleys, in one spin–orbit branch), at a point near k = (0.33, 0.33, 0.26) (2 valleys, in one spin–orbit branch, 0.08 eV higher), at A (one valley, in one spin–orbit branch, 0.15 eV higher), at H (one valley, in one spin–orbit branch, 0.26 eV higher) and further off at other points. Here k is in the reciprocal axes of the conventional cell. Valleys with a barrier of under 15 meV between them count as one. Where the coupling parts the spins, a valley that is named for a point may lie beside it.", "The values without an axis are for grains of all orientations side by side. It can conduct under 5% as well in the plane of a and b as it does at best, so the coefficient there is of little use.", "The highest power factor is sought among the dopings of 10¹⁷ to 10²¹ per cm³ that give the coefficient the carriers' own sign, and leave the Fermi level within 0.5 eV of the gap. At 600 and 900 K it is still rising at one of those limits."]}, "run_times": {"this_property": ["r²SCAN+SOC single point with band energies, 5 runs (23 atoms, 36 k-points): from 16 s (bands at 4 k-points) to 75 s (bands at 65 k-points) on 16 vCPUs (AMD EPYC), summing to 3.4 min.", "Gaussian-process model of a hybrid's correction to the bands, 3 runs: 1 s each on 4 vCPUs (AMD EPYC), summing to 3 s.", "HSE06+SOC single point with band energies, 4 runs (23 atoms, 16 k-points, light settings): from 3.3 min to 5.3 min (both of those: bands at 6 k-points) on 32 vCPUs, summing to 17 min.", "BoltzTraP2, band interpolation and Boltzmann transport (23 atoms, 12 bands, 116 irreducible k-points): 4 s on 4 vCPUs (AMD EPYC).", "BoltzTraP2, band interpolation and search for valleys (23 atoms, 12 bands, 116 irreducible k-points): 3 s on 4 vCPUs (AMD EPYC).", "Together these used 9.8 vCPU-hours."]}}